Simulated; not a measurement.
{"material": "amorphous Si₄₀Y₃₂B₂₈ oxide", "family": "silicate glasses and oxynitrides", "design": {"base": "B", "second": "Si", "second_percent": 40, "third": "Y", "third_percent": 32, "fourth": null, "fourth_percent": 0, "nitrogen": 0}, "nominal_atomic_percent": {"B": 10.37, "O": 62.96, "Si": 14.81, "Y": 11.85}, "method": "One cell of this glass, which learned potentials quenched from the melt and DFT then relaxed. One cell's values scatter about the glass's. Springs kept the hot anions from pairing. So fast a quench leaves more disorder than a real glass has, and the composition may really crystallise or unmix. VASP then calculated the cells in r²SCAN+rVV10 at one k-point, without spin. A cell counts as relaxed if no force is over 0.15 eV/Å. A learned potential proposes how the ions follow a strain or a field, and directions in which it slides are pinned. That can leave one cell's modulus a fifth too high. The moduli are Voigt's averages, an upper bound. Neighbours are counted within 1.32 times the cation's usual distance to its three nearest anions, and their means are over the cations. The mean bond length averages each kind of bond's median. The formation energy is from the elements' crystals and molecules, whose runs had their own cutoff and k-meshes, with no correction. The electrons' responses are plain r²SCAN's. The spectrum is of independent electrons on a finer mesh, with the empty bands raised by HSE06's shift. Tauc's line is fitted where α is 30,000 to 200,000 per cm, and no gap is given where it ends well below the cells' lowest transitions. The index is at 633 nm, from ε∞ in a finite field, with that spectrum's dispersion.", "check_against_measurements": {"summary": "Against measurements on dense films and bulk glasses of oxides and oxynitrides, this method's mean error, and its root-mean-square error in a change, were: density 1% low and 5% (45 cases); Young's modulus 18% low and 21% (29 cases); index 1% high and 3% (34 cases); dielectric constant κ 3% low and 37% (76 cases); Tauc gap 13% low and 23% (31 cases, and 1 with no value). Over amorphous materials of all sorts, they were 1% high and 2% for 50 bond lengths, and 1% high and 13% for 53 coordination numbers. No formation energy or thermal conductivity was compared.", "properties": {"density": {"bar": "met", "least_change_taken_as_resolved": "12%"}, "Young's modulus": {"bar": "missed, with an error in a change of 21% (23% among films), against a bar of 11% and 64% for predicting no change", "least_change_taken_as_resolved": "26%"}, "refractive index": {"bar": "missed, with an error in a change of 4.1% among films, against a bar of 3.5% and 19% for predicting no change", "least_change_taken_as_resolved": "7%"}, "dielectric constant κ": {"bar": "missed, with an error in a change of 37% (45% among films), against a bar of 15% and 90% for predicting no change", "least_change_taken_as_resolved": "57%"}, "Tauc gap": {"bar": "missed, with an error in a change of 23%, against a bar of 9% and 39% for predicting no change", "least_change_taken_as_resolved": "26%"}, "mean bond length": {"bar": "missed, with an error in a change of 2.7% among films, against a bar of 2% and 22% for predicting no change", "least_change_taken_as_resolved": "4%"}, "mean coordination number": {"bar": "missed, with an error in a change of 13% (15% among films), against a bar of 10% and 69% for predicting no change", "least_change_taken_as_resolved": "17%"}}}, "atoms_in_the_cell": {"B": 10, "O": 63, "Si": 15, "Y": 12}, "density_g_per_cm3": 3.306, "youngs_modulus_gpa": 57.905, "mean_coordination": 4.459, "mean_bond_length_angstrom": 1.89, "formation_energy_ev_per_atom": -3.158, "bulk_modulus_gpa": 45.18, "shear_modulus_gpa": 22.507, "failures": [], "structure_from_the_learned_potential": {"cubic_cell_side_angstrom": 10.952, "positions_angstrom": {"B": [[10.648, 1.009, 4.182], [8.583, 3.504, 10.309], [9.737, 7.896, 3.653], [10.357, 4.22, 7.238], [0.016, 0.223, 6.623], [4.393, 6.771, 8.987], [10.135, 9.892, 8.802], [7.803, 3.123, 2.792], [2.262, 0.2, 7.548], [10.011, 3.27, 3.444]], "O": [[1.232, 0.823, 6.898], [6.71, 0.015, 3.147], [2.426, 3.969, 4.823], [10.818, 8.775, 3.451], [6.55, 1.325, 5.507], [8.928, 2.076, 10.323], [9.637, 7.172, 6.879], [8.807, 3.984, 3.183], [8.891, 7.294, 0.672], [4.339, 1.322, 0.093], [2.271, 9.809, 7.75], [1.764, 2.141, 0.955], [1.351, 6.83, 0.16], [7.412, 3.677, 6.105], [5.445, 6.247, 9.377], [4.39, 5.68, 3.333], [3.5, 0.704, 2.862], [4.123, 5.749, 5.913], [9.107, 8.985, 8.927], [7.053, 9.811, 5.618], [10.011, 6.6, 4.017], [1.336, 6.926, 6.248], [9.679, 3.195, 7.731], [9.731, 2.04, 3.979], [6.255, 8.07, 0.732], [8.5, 8.344, 3.485], [6.674, 3.009, 3.536], [2.427, 9.38, 3.901], [10.473, 0.319, 5.357], [5.698, 4.896, 1.139], [8.476, 6.433, 9.064], [4.576, 7.927, 4.77], [3.387, 0.949, 7.856], [9.25, 4.436, 0.053], [7.114, 10.883, 8.096], [0.04, 5.206, 8.064], [2.845, 4.983, 1.486], [9.212, 0.099, 1.174], [5.063, 9.479, 7.526], [4.679, 10.503, 4.764], [3.3, 3.687, 7.3], [4.57, 9.452, 2.212], [6.833, 0.444, 0.168], [4.855, 3.261, 5.281], [10.238, 10.493, 7.549], [10.412, 4.58, 5.887], [1.753, 7.073, 2.759], [2.904, 2.817, 9.594], [2.118, 0.279, 10.273], [3.75, 7.303, 0.971], [10.891, 10.117, 9.887], [6.549, 6.062, 4.761], [0.475, 7.599, 8.75], [4.228, 9.353, 10.479], [7.223, 8.099, 7.433], [1.457, 9.363, 1.392], [7.461, 3.787, 9.62], [0.261, 3.792, 3.199], [4.219, 3.154, 2.443], [3.319, 7.303, 8.56], [7.772, 2.358, 1.652], [0.632, 0.799, 3.231], [5.382, 2.255, 8.421]], "Si": [[3.8, 2.516, 8.275], [6.4, 2.899, 5.151], [6.641, 9.606, 7.17], [6.295, 10.861, 4.683], [2.79, 1.669, 10.741], [3.787, 10.184, 3.436], [5.017, 6.415, 4.628], [2.395, 6.521, 1.308], [4.415, 4.699, 2.041], [0.245, 6.739, 7.426], [1.349, 8.705, 2.854], [8.613, 7.69, 8.108], [3.662, 4.186, 5.825], [4.734, 8.575, 0.846], [8.213, 1.185, 0.545]], "Y": [[7.125, 5.936, 10.841], [8.484, 5.628, 5.287], [5.47, 1.435, 1.905], [8.034, 9.055, 1.56], [5.238, 0.053, 9.344], [0.938, 5.563, 4.479], [7.671, 2.323, 7.959], [2.195, 2.497, 3.067], [0.456, 0.293, 0.874], [1.948, 8.94, 9.887], [10.319, 6.249, 10.384], [3.392, 8.315, 6.5]]}}, "structure_relaxed_by_dft": {"cubic_cell_side_angstrom": 10.936, "positions_angstrom": {"B": [[10.594, 1.002, 4.197], [8.689, 3.425, 10.332], [9.749, 7.844, 3.616], [10.33, 4.217, 7.2], [10.915, 0.209, 6.645], [4.388, 6.694, 8.995], [10.091, 9.839, 8.816], [7.8, 3.142, 2.774], [2.241, 0.227, 7.565], [10.0, 3.286, 3.464]], "O": [[1.182, 0.833, 6.94], [6.685, 0.015, 3.117], [2.426, 3.901, 4.833], [10.747, 8.78, 3.293], [6.574, 1.353, 5.476], [9.095, 2.018, 10.422], [9.614, 7.178, 6.862], [8.806, 4.005, 3.159], [8.857, 7.221, 0.713], [4.3, 1.339, 0.087], [2.275, 9.813, 7.751], [1.726, 2.137, 0.954], [1.321, 6.844, 0.168], [7.435, 3.72, 6.074], [5.427, 6.122, 9.362], [4.332, 5.726, 3.293], [3.49, 0.678, 2.81], [4.069, 5.759, 5.864], [9.063, 8.926, 8.951], [7.037, 9.802, 5.589], [10.114, 6.57, 3.964], [1.336, 6.937, 6.23], [9.685, 3.163, 7.692], [9.699, 2.068, 4.028], [6.251, 8.032, 0.717], [8.458, 8.184, 3.569], [6.664, 3.051, 3.514], [2.391, 9.387, 3.902], [10.439, 0.301, 5.369], [5.701, 4.84, 1.161], [8.439, 6.381, 9.037], [4.563, 7.951, 4.775], [3.368, 0.99, 7.846], [9.318, 4.41, 0.056], [7.115, 10.881, 8.06], [0.029, 5.207, 8.034], [2.836, 4.975, 1.453], [9.151, 0.015, 1.225], [5.05, 9.485, 7.511], [4.662, 10.532, 4.757], [3.304, 3.737, 7.314], [4.554, 9.361, 2.243], [6.817, 0.509, 0.122], [4.873, 3.276, 5.299], [10.182, 10.445, 7.563], [10.37, 4.611, 5.853], [1.79, 7.096, 2.744], [2.879, 2.854, 9.589], [2.076, 0.303, 10.213], [3.737, 7.291, 0.875], [10.85, 10.065, 9.902], [6.498, 6.02, 4.709], [0.479, 7.61, 8.727], [4.247, 9.39, 10.476], [7.191, 8.082, 7.406], [1.504, 9.395, 1.36], [7.533, 3.645, 9.659], [0.276, 3.785, 3.214], [4.187, 3.152, 2.487], [3.344, 7.293, 8.578], [7.786, 2.342, 1.664], [0.572, 0.784, 3.219], [5.376, 2.291, 8.408]], "Si": [[3.79, 2.552, 8.279], [6.416, 2.934, 5.129], [6.628, 9.6, 7.144], [6.283, 10.868, 4.664], [2.75, 1.684, 10.713], [3.779, 10.158, 3.432], [4.979, 6.432, 4.598], [2.394, 6.519, 1.284], [4.392, 4.685, 2.043], [0.24, 6.743, 7.407], [1.35, 8.722, 2.812], [8.569, 7.653, 8.094], [3.661, 4.178, 5.822], [4.735, 8.561, 0.834], [8.222, 1.154, 0.571]], "Y": [[7.128, 5.868, 10.829], [8.476, 5.723, 5.19], [5.454, 1.471, 1.874], [8.009, 8.97, 1.635], [5.238, 0.088, 9.322], [1.007, 5.543, 4.475], [7.666, 2.321, 7.891], [2.17, 2.452, 3.067], [0.399, 0.308, 0.837], [1.958, 8.937, 9.891], [10.306, 6.244, 10.376], [3.375, 8.312, 6.52]]}}, "run_times": ["melt and quench on the learned potential PET-MAD-S 1.6 (with VASP's single points, to correct its pressure), 6 runs (97 to 100 atoms): 5,455 to 7,340 s each on 4 vCPUs (AMD EPYC, Intel Xeon).", "r²SCAN+rVV10 relaxation in VASP, 6 runs (97 to 100 atoms): 417 to 5,673 s each on 16 vCPUs (AMD EPYC).", "r²SCAN response to a field in VASP, 4 runs (97 to 100 atoms): 742 to 2,798 s each on 16 vCPUs (AMD EPYC, Intel Xeon).", "r²SCAN+rVV10 force constants in VASP, 4 runs (97 to 100 atoms): 457 to 810 s each on 16 vCPUs (AMD EPYC).", "r²SCAN+rVV10 elastic constants in VASP, 6 runs (97 to 100 atoms): 502 to 1,386 s each on 16 vCPUs (AMD EPYC, Intel Xeon).", "HSE06 levels in VASP, 4 runs (97 to 100 atoms): 141 to 290 s each on 16 vCPUs (AMD EPYC, Intel Xeon).", "r²SCAN optical spectrum in VASP, 4 runs (97 to 100 atoms): 523 to 843 s each on 16 vCPUs (AMD EPYC, Intel Xeon).", "r²SCAN response to a field in VASP (again, by damped steps, as the Born charges had missed their sum rule) (100 atoms): 2,861 s on 16 vCPUs (AMD EPYC)."]}